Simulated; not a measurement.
{"formula": "Li3TaO4", "space_group": "C2/c", "property": "surface energy and band edges", "of": {"face": "(0 0 1)", "termination": "Li3TaO4, with Li3TaO4 at 2.07 Å beneath it as cut"}, "method": {"name": "r²SCAN on a slab, with HSE06 for the band edges that are marked so", "program": "dft", "known_error": "In our tests on ten faces, ionisation energies were on average 0.4 eV off in HSE06 and 0.8 in r²SCAN, and up to 1.1 and 1.7 too low (MgO), and seven faces' affinities 0.3 and 0.4 eV off on average, and up to 0.9 and 1.2; the surface energy is untested."}, "notes": ["The band edges are the crystal's own, and leave out the face's states in the gap.", "The cut breaks 16.7 Li–O (2.04 to 2.22 Å) and 5.6 Ta–O (1.99 Å) bonds per nm², for the two new faces together.", "The slab is bare and stoichiometric. A learned potential (PET-OMat) chose its cut and starting positions, from which r²SCAN relaxed it, with its middle held. A reconstruction may have been missed.", "The values leave out spin–orbit coupling.", "The remaining notes are on the crystal's structure and ground state.", "In a wide-gap oxide of Ti, V, Nb, Ta, Mo or W, the gap in r²SCAN is typically 0 to 15% below the measured edge of absorption, by our tests."], "structure": {"cell": {"a": 8.481, "b": 8.495, "c": 9.28, "beta": 117.08}, "sites": [["Li", "8f", 0.0411, 0.1021, 0.1251], ["Li", "8f", 0.1809, 0.3767, 0.3636], ["Li", "8f", 0.1868, 0.1186, 0.8863], ["Ta", "8f", 0.0796, 0.3583, 0.6248], ["O", "8f", 0.0578, 0.3905, 0.1126], ["O", "8f", 0.0605, 0.1373, 0.6178], ["O", "8f", 0.1657, 0.3761, 0.8625], ["O", "8f", 0.1956, 0.1249, 0.3678]], "relaxed_in": "r²SCAN", "starting_structure": "a measured one from the Crystallography Open Database", "slab": {"atoms": 96, "thickness_A": 24.8, "surface_cell": {"a": 6.0, "b": 6.0, "gamma": 90.1}}}, "values": {"surface_energy_J_per_m2": 0.98, "ionisation_energy_eV": 7.01, "electron_affinity_eV": 1.86, "ionisation_energy_hse06_eV": 7.76, "electron_affinity_hse06_eV": 1.52, "gap_at_face_eV": 4.66, "filled_surface_states_above_valence_top_eV": 0.49, "tensile_surface_stress_averaged_over_directions_N_per_m": 2.1, "outer_atoms_move_out_from_slab_middle_A": {"O": {"least": 0.01, "greatest": 0.47}, "Li": {"least": 0.11, "greatest": 0.31}, "Ta": -0.04}}, "ground_state": {"method": "r²SCAN", "program": "dft", "energy_above_hull_meV_per_atom": 0, "magnetic_order": "none"}, "run_times": {"this_property": ["The learned potential PET-OMat, first guess at the structure, which DFT may not use (32 atoms): 11 s on 4 vCPUs (AMD EPYC).", "The learned potential PET-OMat, screening and relaxations of candidate slabs, 4 runs: from 1.9 min (at most 128 atoms, 1 face) to 10 min (at most 128 atoms, 14 faces) on 16 vCPUs (AMD EPYC), summing to 20 min.", "r²SCAN relaxation in a fixed cell, 6 runs (cell with vacuum): from 67 s (64 atoms, 6 k-points, 7 steps) to 3.9 min (160 atoms, 4 k-points, 3 steps) on 16 vCPUs, summing to 13 min.", "r²SCAN single point, 10 runs: from 7 s (32 atoms, 60 k-points) to 2.0 min (160 atoms, 9 k-points, cell with vacuum) on 16 vCPUs, summing to 7.0 min.", "r²SCAN single point, 2 runs (32 atoms): 17 s (48 k-points) and 19 s (54 k-points) on 4 vCPUs (AMD EPYC).", "r²SCAN single point with band energies, 3 runs (cell with vacuum): from 1.8 min (96 atoms, 16 k-points, bands at 20 k-points) to 7.8 min (160 atoms, 9 k-points, bands at 17 k-points) on 16 vCPUs, summing to 12 min.", "r²SCAN single point with band energies, 2 runs (32 atoms, bands at 1 k-point): 12 s (18 k-points) and 16 s (30 k-points) on 4 vCPUs (AMD EPYC).", "HSE06 single point with band energies (32 atoms, 18 k-points, bands at 3 k-points): 73 s on 16 vCPUs (AMD EPYC).", "HSE06 single point, 3 runs (4 k-points, cell with vacuum): from 5.8 min (64 atoms) to 16 min (96 atoms) on 16 vCPUs, summing to 31 min.", "Together these used 23 vCPU-hours.", "These runs were for 3 cuts of its faces together."]}}